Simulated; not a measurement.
{"material": "amorphous SiO₂/largely crystalline HfO₂ with an oxide layer of 50% Hg and 50% Mo", "family": "dipole layers between amorphous silica and largely crystalline hafnia", "design": {"dopant": "Mo", "codopant": "Hg", "share": 50}, "added_cations_1e14_per_cm2": {"Hg": 3.63, "Mo": 3.63}, "method": "Learned potentials made this structure. NEP89 quenched the two films, and PET-MAD relaxed them, and then, with every mass set to 25 u, melted the middle of the stack at 5000 K, held it at 3200 K for 4.5 ps, cooled it to 1400 K in 9 ps and then to 100 K, and relaxed it. r²SCAN at 500 eV (PAW, Γ point, dipole correction) then relaxed it for up to 12 steps, towards 0.12 eV/Å. Atoms tagged 0 stayed where the potentials put them, and those tagged 2 moved as one body. The undoped stacks' and crystalline oxides' values were calculated beforehand in the DFT code, with the same PAW files. A threshold shift is the vacuum step of a blank, which is the same stack with a layer of HfO₂, less this stack's.", "check_against_measurements": "This method missed its check: for six elements, differences between mean shifts were 0.32 V off, where 0.25 was allowed and predicting no change gives 0.44. That supports a large change's direction, and not its size. The other quantities are unchecked. No measured shift was compared for Hg. No measured shift was compared for Mo.", "limits": "There is no silicon channel, gate metal or fixed charge, and the layer was put at the interface by hand. The potentials have no explicit long-range electrostatics. PET-MAD's energies favour large dipoles more than r²SCAN's do, so it probably exaggerates differences between layers. The slab's free faces can set its gap. The melt's height is fixed by an assumed volume for each oxide, which the added thickness mostly repeats.", "note": "This is one small glass. Its step scatters from glass to glass by 0.6 to 1.2 V, depending on the layer, so only the mean of many is a prediction. A state's shares are as the DFT code divides it among the atoms, and another division would give other shares.", "zero_of_the_shifts": "The blank only adds HfO₂ to HfO₂, which should shift nothing, yet its vacuum step lies 0.26 ± 0.05 V from that of the stack with no layer, for an unknown cause. So the zero of these shifts is unsure by about that much, and those from the blank were mostly more negative than the measured ones.", "threshold_shift_of_all_cells_V": {"mean": -0.669, "standard_error": 0.073, "cells": 98, "mean_from_the_stack_with_no_layer": -0.416}, "r2SCAN": {"vacuum_step_hafnia_less_silica_eV": -1.643, "slab_gap_eV": 0.258, "highest_filled_state_shares": {"O": 0.9, "Si": 0.05, "Hf": 0.0, "Hg": 0.05, "Mo": 0.0}, "lowest_empty_state_shares": {"O": 0.41, "Si": 0.0, "Hf": 0.03, "Hg": 0.48, "Mo": 0.08}, "threshold_shift_V": 0.22, "largest_force_left_eV_per_angstrom": 1.907, "dopants": {"Hg": {"effective_coordination_number": 2.31, "oxygen_bond_angstrom": 2.087, "share_of_its_oxygens_on_Si": 0.56, "share_of_its_oxygens_on_Hf": 0.11}, "Mo": {"effective_coordination_number": 3.67, "oxygen_bond_angstrom": 1.772, "share_of_its_oxygens_on_Si": 0.2, "share_of_its_oxygens_on_Hf": 0.33}}, "Si_O_Si_bridges": 44, "oxygens_on_one_Si": 8, "O_O_bonds": 0}, "structure_from_the_learned_potentials": {"cell_angstrom": [10.5, 10.5, 30.0], "elements": "O O Si O O O O O O Si Si O Si Si Si O O O Si O O O Si O O O Si Si O O Si O O O Si O Si O O Si O O O O O Si O Si O Si Si O O Si Si Si O O O O O Si O O O O Si Si O O O O Hf Hf O Hf O O Hf O Hf O O Hf Hf O Hf O Hf O O O O O O Hf O O O O O Hf O Hf O O Hf Hf O O Hf O O O O O O O O O Hf O O O O Hf O O Hf Hf Hf O O Hf O Hf Hf O O O O O Hf O O O O O Hg O Hg Mo Mo O O O O Mo O Hg O O Mo O Hg O O O", "tags": "100001000111110101000100000111101001000111011101100111001001000100101010111212121111222121222211111122111121212122212122121122121111222222221122111111111111111111111111", "positions_angstrom": [[5.59, 4.392, 10.203], [2.27, 1.735, 8.404], [4.449, 5.534, 6.206], [8.019, 7.15, 5.214], [8.524, 3.012, 6.438], [0.037, 5.105, 10.524], [5.318, 6.712, 5.465], [0.569, 9.319, 8.654], [6.514, 10.289, 7.704], [2.797, 0.742, 9.582], [0.89, 9.312, 11.164], [5.827, 8.532, 9.762], [9.701, 1.093, 11.848], [1.711, 0.445, 13.24], [6.81, 8.898, 8.521], [8.23, 1.314, 12.32], [5.598, 1.404, 5.841], [8.327, 9.045, 9.125], [6.651, 0.181, 6.106], [6.735, 7.722, 7.411], [9.37, 0.597, 7.857], [2.894, 1.452, 12.786], [8.494, 4.187, 7.551], [1.124, 5.967, 8.329], [9.398, 8.479, 6.904], [2.342, 7.92, 7.182], [1.857, 1.486, 6.816], [9.68, 3.741, 10.205], [3.908, 1.556, 10.392], [9.927, 10.042, 11.227], [6.801, 4.962, 14.226], [7.057, 4.287, 8.251], [2.785, 5.807, 13.197], [2.818, 5.676, 6.112], [5.484, 4.293, 8.596], [3.728, 3.828, 11.907], [4.62, 2.615, 6.339], [8.17, 0.663, 5.669], [8.886, 5.684, 7.134], [5.927, 7.583, 11.129], [1.591, 9.405, 12.66], [7.107, 6.495, 10.745], [1.88, 10.378, 6.584], [4.665, 6.591, 11.499], [10.194, 2.344, 10.838], [1.126, 6.185, 9.983], [4.791, 5.529, 7.801], [3.494, 5.467, 11.777], [6.213, 8.511, 12.399], [1.972, 9.331, 7.817], [1.638, 6.504, 6.863], [8.197, 4.043, 10.748], [0.284, 1.176, 13.098], [6.91, 4.917, 11.066], [9.27, 1.555, 6.534], [6.573, 7.714, 5.792], [0.92, 7.734, 10.612], [0.367, 1.914, 6.257], [4.869, 4.063, 5.606], [5.5, 1.964, 12.478], [4.868, 2.918, 7.94], [9.285, 6.987, 6.252], [3.149, 9.836, 8.809], [6.683, 4.807, 12.657], [9.59, 3.572, 8.579], [6.321, 9.27, 5.319], [4.058, 2.213, 11.899], [9.541, 9.507, 8.161], [1.713, 0.136, 10.594], [3.066, 2.214, 6.019], [2.565, 5.68, 10.469], [0.346, 6.641, 5.861], [4.856, 4.191, 20.62], [8.346, 4.185, 20.648], [10.084, 0.401, 21.136], [3.112, 0.654, 23.249], [6.648, 0.381, 21.117], [8.362, 9.746, 22.77], [4.893, 9.477, 20.632], [6.61, 7.341, 24.784], [10.112, 1.618, 19.498], [10.128, 3.096, 20.94], [10.158, 5.635, 21.131], [6.63, 1.613, 19.406], [10.111, 5.902, 23.26], [3.108, 4.527, 24.734], [8.365, 3.237, 24.357], [4.874, 0.602, 15.111], [4.863, 8.488, 24.354], [6.624, 8.338, 20.898], [1.363, 7.018, 22.968], [4.86, 1.772, 22.964], [4.862, 7.02, 22.966], [3.109, 9.778, 24.717], [5.461, 5.628, 14.822], [8.362, 9.494, 20.629], [4.914, 0.334, 19.209], [1.293, 0.276, 19.185], [8.376, 0.336, 19.153], [8.385, 8.076, 19.117], [10.11, 7.34, 24.783], [3.112, 5.901, 23.26], [3.107, 0.4, 21.102], [1.343, 4.201, 20.588], [4.821, 2.807, 19.071], [1.352, 2.751, 19.109], [6.611, 5.904, 23.258], [3.104, 1.605, 19.427], [10.115, 2.087, 24.777], [6.594, 3.087, 20.869], [8.362, 8.491, 24.355], [3.147, 8.386, 20.866], [8.367, 4.496, 22.778], [1.366, 1.771, 22.958], [1.357, 9.743, 22.77], [8.408, 2.796, 19.13], [6.614, 9.783, 24.726], [4.908, 5.613, 19.242], [4.867, 9.744, 22.771], [10.116, 4.53, 24.735], [1.371, 9.429, 20.624], [3.112, 2.084, 24.784], [6.606, 5.627, 21.15], [3.006, 5.655, 21.02], [4.857, 4.494, 22.778], [4.861, 3.237, 24.359], [4.895, 8.067, 19.074], [6.612, 4.53, 24.728], [3.228, 6.917, 19.396], [6.627, 6.872, 19.464], [10.04, 6.891, 19.524], [8.323, 5.602, 19.272], [8.36, 7.02, 22.966], [10.114, 0.652, 23.251], [6.612, 2.09, 24.78], [1.362, 8.487, 24.355], [6.612, 0.655, 23.252], [3.114, 7.338, 24.786], [10.111, 9.781, 24.726], [8.363, 1.771, 22.964], [10.108, 8.377, 20.941], [3.095, 3.119, 20.885], [1.364, 3.236, 24.356], [1.362, 4.492, 22.775], [4.17, 3.209, 16.008], [1.996, 0.228, 14.85], [6.404, 4.434, 17.378], [8.101, 5.826, 14.777], [6.455, 0.069, 12.378], [1.344, 4.223, 16.233], [9.845, 1.392, 16.32], [5.92, 3.13, 16.426], [1.331, 5.816, 16.887], [6.898, 3.451, 14.872], [8.766, 8.483, 15.618], [6.495, 1.665, 17.224], [3.719, 8.858, 16.369], [8.444, 6.957, 16.23], [9.853, 6.436, 17.298], [4.662, 7.28, 15.593], [3.03, 6.265, 17.362], [6.952, 7.082, 17.126], [3.482, 0.08, 15.928], [1.147, 6.823, 15.524], [3.222, 4.365, 14.56], [1.356, 7.92, 19.137], [3.151, 1.045, 17.333], [1.079, 5.437, 18.937]]}, "structure_after_r2SCAN": {"cell_angstrom": [10.5, 10.5, 30.0], "elements": "O O Si O O O O O O Si Si O Si Si Si O O O Si O O O Si O O O Si Si O O Si O O O Si O Si O O Si O O O O O Si O Si O Si Si O O Si Si Si O O O O O Si O O O O Si Si O O O O Hf Hf O Hf O O Hf O Hf O O Hf Hf O Hf O Hf O O O O O O Hf O O O O O Hf O Hf O O Hf Hf O O Hf O O O O O O O O O Hf O O O O Hf O O Hf Hf Hf O O Hf O Hf Hf O O O O O Hf O O O O O Hg O Hg Mo Mo O O O O Mo O Hg O O Mo O Hg O O O", "tags": "100001000111110101000100000111101001000111011101100111001001000100101010111212121111222121222211111122111121212122212122121122121111222222221122111111111111111111111111", "positions_angstrom": [[5.547, 4.396, 10.228], [2.27, 1.735, 8.404], [4.449, 5.534, 6.206], [8.019, 7.15, 5.214], [8.524, 3.012, 6.438], [0.007, 5.076, 10.528], [5.318, 6.712, 5.465], [0.569, 9.319, 8.654], [6.514, 10.289, 7.704], [2.75, 0.727, 9.575], [0.747, 9.316, 11.068], [5.824, 8.506, 9.775], [9.396, 1.048, 11.676], [1.336, 0.497, 13.134], [6.81, 8.898, 8.521], [7.898, 1.179, 11.968], [5.598, 1.404, 5.841], [8.323, 9.019, 9.112], [6.651, 0.181, 6.106], [6.735, 7.722, 7.411], [9.37, 0.597, 7.857], [2.469, 1.607, 12.756], [8.494, 4.187, 7.551], [1.124, 5.967, 8.329], [9.398, 8.479, 6.904], [2.342, 7.92, 7.182], [1.857, 1.486, 6.816], [9.619, 3.734, 10.194], [3.79, 1.567, 10.478], [9.797, 10.038, 11.063], [6.5, 4.753, 14.322], [7.057, 4.287, 8.251], [2.658, 5.852, 13.237], [2.818, 5.676, 6.112], [5.484, 4.293, 8.596], [3.611, 3.881, 11.958], [4.62, 2.615, 6.339], [8.17, 0.663, 5.669], [8.886, 5.684, 7.134], [5.907, 7.588, 11.139], [1.35, 9.437, 12.62], [7.055, 6.466, 10.843], [1.88, 10.378, 6.584], [4.615, 6.622, 11.589], [10.069, 2.324, 10.835], [1.067, 6.176, 9.965], [4.791, 5.529, 7.801], [3.41, 5.532, 11.806], [6.277, 8.501, 12.395], [1.972, 9.331, 7.817], [1.638, 6.504, 6.863], [8.151, 4.046, 10.768], [-0.136, 1.115, 13.037], [6.855, 4.878, 11.122], [9.27, 1.555, 6.534], [6.573, 7.714, 5.792], [0.827, 7.726, 10.587], [0.367, 1.914, 6.257], [4.869, 4.063, 5.606], [5.11, 1.921, 12.748], [4.868, 2.918, 7.94], [9.285, 6.987, 6.252], [3.149, 9.836, 8.809], [6.715, 4.726, 12.758], [9.59, 3.572, 8.579], [6.321, 9.27, 5.319], [3.771, 2.251, 11.954], [9.541, 9.507, 8.161], [1.656, 0.112, 10.576], [3.066, 2.214, 6.019], [2.515, 5.74, 10.502], [0.346, 6.641, 5.861], [4.16, 3.373, 20.696], [7.68, 3.409, 20.652], [9.38, -0.505, 21.202], [2.404, -0.222, 23.286], [5.942, -0.461, 21.104], [7.654, 8.87, 22.808], [4.207, 8.694, 20.693], [5.903, 6.465, 24.821], [9.367, 0.783, 19.656], [9.469, 2.242, 21.047], [9.468, 4.792, 21.137], [5.941, 0.861, 19.392], [9.404, 5.026, 23.298], [2.4, 3.652, 24.771], [7.658, 2.361, 24.394], [4.5, 0.398, 15.179], [4.156, 7.613, 24.392], [5.984, 7.478, 20.905], [0.656, 6.142, 23.005], [4.153, 0.896, 23.001], [4.155, 6.144, 23.003], [2.402, 8.902, 24.754], [5.067, 5.389, 14.688], [7.647, 8.661, 20.644], [4.219, -0.44, 19.232], [0.608, -0.466, 19.271], [7.687, -0.436, 19.245], [7.718, 7.297, 18.954], [9.403, 6.464, 24.82], [2.404, 5.025, 23.298], [2.433, -0.457, 21.11], [0.631, 3.432, 20.645], [4.138, 2.018, 19.177], [0.519, 1.978, 18.946], [5.903, 5.028, 23.295], [2.48, 0.77, 19.45], [9.408, 1.211, 24.814], [5.979, 2.259, 20.838], [7.654, 7.616, 24.393], [2.408, 7.542, 20.989], [7.659, 3.62, 22.815], [0.658, 0.896, 22.996], [0.65, 8.867, 22.807], [7.854, 2.056, 19.08], [5.906, 8.908, 24.764], [4.147, 4.825, 19.348], [4.16, 8.868, 22.808], [9.409, 3.654, 24.772], [0.67, 8.616, 20.66], [2.404, 1.208, 24.821], [5.898, 4.756, 21.152], [2.29, 4.793, 21.112], [4.15, 3.618, 22.815], [4.154, 2.361, 24.396], [4.174, 7.301, 19.208], [5.905, 3.654, 24.766], [2.549, 6.142, 19.576], [5.88, 6.051, 19.51], [9.358, 6.081, 19.555], [7.658, 4.854, 19.283], [7.653, 6.145, 23.004], [9.406, -0.224, 23.288], [5.904, 1.214, 24.817], [0.654, 7.611, 24.392], [5.904, -0.221, 23.289], [2.407, 6.462, 24.824], [9.404, 8.906, 24.763], [7.656, 0.896, 23.001], [9.401, 7.526, 20.922], [2.28, 2.266, 20.827], [0.657, 2.36, 24.394], [0.654, 3.616, 22.813], [3.571, 2.874, 15.886], [1.576, 0.278, 14.761], [5.66, 3.968, 17.382], [7.616, 5.641, 15.216], [5.852, 0.037, 12.443], [0.562, 4.511, 15.907], [10.639, 2.749, 17.066], [5.345, 2.68, 16.356], [0.772, 6.097, 16.944], [6.47, 3.207, 14.947], [7.799, 8.358, 16.194], [5.893, 1.25, 17.238], [3.158, 8.605, 16.008], [7.655, 6.778, 16.707], [9.344, 6.11, 17.402], [4.21, 7.172, 15.09], [2.482, 5.984, 17.388], [6.0, 6.594, 17.259], [3.005, -0.114, 15.817], [0.725, 7.305, 15.791], [2.902, 4.194, 14.444], [0.689, 7.171, 19.056], [2.556, 0.632, 17.348], [0.509, 4.678, 18.951]]}, "run_times": ["melt and quench of 2 cells with the learned potential PET-MAD, 64 runs (168 atoms): 3,523 to 6,731 s each on 4 vCPUs (AMD EPYC, Intel Xeon).", "r²SCAN relaxation, 121 runs (168 atoms): 166 to 1,417 s each on 16 vCPUs (AMD EPYC, Intel Xeon).", "HSE06 single point, 3 runs (168 atoms): 482 to 1,076 s each on 16 vCPUs (AMD EPYC, Intel Xeon)."]}